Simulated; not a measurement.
{"film": "amorphous In–Zn oxide (In:Zn = 1:3)", "defect": "one H in an oxygen vacancy", "method": "Plane-wave PAW DFT in VASP 6.6.1, with the potentials In_d, Ga_d_GW, Zn, O and H, at 450 eV, in a periodic amorphous cell of about 72 metal atoms, made self-consistent at the one k-point (¼, ¼, ¼). Each run begins with a rough one in PBEsol, which in a charged cell gives a BRMIX warning, as it starts from neutral atoms. Every run is a single point at a structure that r²SCAN relaxed in our DFT code, in a cell that a learned potential had quenched. A defect's structure is a minimum from a search about one site. It needn't be the lowest there, nor its charge the stable one. The cell has one defect for about 100 O, and a uniform background cancels any charge. Its O are matched to the perfect film's by the least movement, which also names any vacant site, and a distance from the defect is from the nearest of that site and its H. r²SCAN and LAK are meta-GGAs, and HSE06 is a screened hybrid. A shift is a core electron's binding energy, as XPS sees it, less its element's mean in the perfect cell. An initial-state shift has no hole, and is that of the depth of r²SCAN's 1s level, for the metals too. A shift with the hole comes from the cost in total energy of taking an electron from one atom's O 1s, In 3d, Ga 2p or Zn 2p shell and out of the cell, while the valence electrons relax, without spin, and the atoms and the other core electrons are held. That cost less the 1s level's depth is set against its mean over eight O, or two atoms of that metal, drawn at random from the perfect cell, and the difference is added to the initial-state shift. A defect's cell is aligned with the perfect one on the levels of the half of the atoms that lie furthest from the defect. The atoms described are any hydroxyl's O, the nearest metal to any H on metal and, where electrons are trapped, the nearby metal or pair of metals whose spheres gain most s electrons in r²SCAN. Beside an H, those must also match the metals that hold the electrons in our DFT code. If that leaves no O or no metal, the most changed one is added, which is that within 4 Å whose 1s level the defect moves most, up or down. In, Ga and Zn count as bonded to O within 2.65, 2.35 and 2.5 Å, and to H within 2.45, 2.2 and 2.25, and H to O within 1.3.", "film's_making": "The film is modelled by 7 cubic, periodic and stoichiometric cells of 153 atoms, with no surface and no hydrogen of their own. A learned potential cooled each from a melt, at 30 K/ps from 1,900 to 700 K, at no pressure. Most compositions were cooled more slowly, but those like this one then tend to crystallise. 3 more of this film's cells were dropped for beginning to crystallise. r²SCAN relaxed the cells to zero pressure, though a cube keeps a shear stress of about 1 GPa, and aged them: it put a vacancy (neutral, and +2) or a proton at each O, or a hydride beside each metal atom, relaxed, undid that and relaxed again, and kept any form that was over 0.04 eV lower with no O–O or metal–metal bond. A wider search can still find lower ones. A sputtered or ALD film isn't made so, and its structure may differ.", "known_errors": "An initial-state shift can have the wrong sign beside a defect: in our first 450 or so defects, r²SCAN's hole added 0.4 to 1.0 eV at a hydroxyl, and took 0.3 to 1.0 eV from a metal with trapped electrons, 0.2 ± 0.1 from a hydride's metal and 0.1 ± 0.2 from an O beside a vacancy. Beside a charged defect that was alone, with no free carriers, the shifts would be roughly 0.2 eV higher for each positive charge and lower for each negative one, which can be 100% of them, and that isn't added. The few drawn atoms leave the zero of the shifts with a hole unsure by about 0.04 eV, or 8% of a shift of 0.5 eV. In five defects' cells, a cutoff of 600 eV or four k-points moved r²SCAN's shifts by at most 0.01 eV, or 2% of their mean size. Between gases, such shifts were within about 5% of those of PySCF with all electrons, though each metal had only two or three gases. No larger cell was tried, and no second code has repeated a film.", "lab_check": "Against hydroxyls' measured O 1s shifts in eight crystalline hydroxides and oxyhydroxides, r²SCAN's were 14% (0.16 eV) off on average, mostly too small, which passes our bar of 25%. LAK's and HSE06's were 12% off. In amorphous InGaZnO₄, ZnGa₂O₄ and ZnAl₂O₄, seven separations of O 1s from a metal's line, less the same in that metal's own oxide, were 92% (0.23 eV) off in r²SCAN, which misses that bar, though the sources themselves scatter by 0.1 to 0.3 eV. The shifts of metal–metal bonds in GaSe and InSe had the right sign and were 33% too small, but are too few for a test. No shift at a vacancy or a hydride was checked.", "series": "XPS shifts: single H atoms in oxygen vacancies in amorphous In–Zn oxide (In:Zn = 1:3)", "cell": {"name": "cell 7, site 129", "atoms_with_no_defect": "In18 Zn54 O81", "side_Å": 12.42, "film's_density_g/cm³": 6.03}, "charge": "−1", "hydrogen_is": "H on metal", "metals_about_the_vacant_site_in_the_perfect_film": "InZn3", "atoms_within_4_Å_of_the_defect_or_described_below,_by_their_numbers_in_this_cell,_xyz_in_Å": "the vacant site: -1.32 2.07 0.54; H 152: 0.00 0.00 0.00; Zn 36: 0.02 1.60 0.11; Zn 57: -1.45 2.25 2.20; Zn 23: -1.00 -0.58 -1.25; In 8: -1.60 4.15 0.27; Zn 32: -2.84 0.59 0.40; O 79: 0.29 -1.35 1.67; O 104: 0.53 -1.17 -2.27; O 141: -2.19 0.89 -1.68; O 120: -2.37 0.47 2.40; O 144: -2.37 -1.35 -0.02; O 95: 0.80 2.05 -1.74; Zn 70: -0.90 -2.54 0.89; Zn 69: 1.67 0.35 -2.26; O 117: -0.85 4.20 2.44; O 151: 1.94 2.03 0.77; O 126: -1.77 3.96 -1.85; Zn 59: -1.01 2.25 -2.52; Zn 45: 1.30 -2.64 -1.14; O 89: -0.07 1.39 3.45; O 91: -3.88 4.11 0.50; O 142: 0.58 4.76 0.19; In 10: -0.70 -0.64 3.32; O 116: -4.66 1.28 0.24; Zn 42: 2.09 -1.70 2.20; Zn 64: 1.69 3.46 -0.65; O 101: 2.70 -2.28 0.12; O 110: -3.27 3.03 3.35; O 118: 3.37 0.35 -1.24; In 7: 1.85 1.54 2.76; O 148: -0.15 -3.71 -0.39; Zn 51: 3.70 0.91 0.63", "about_this_form": ["In r²SCAN this form's highest filled level lies over the conduction edge or within 0.3 eV of it, so in a larger cell the band may take its electrons.", "Its H is bonded as at charge +1, and metals nearby trap the two further electrons. Except in Ga-rich films with no In, such forms nearly always lie over their site's form at +1 in HSE06, even with the Fermi level at the conduction edge."], "atoms": [{"line": "O 1s of atom 79", "is": "the most changed O within 4 Å", "neighbours_(and_how_many_O_each_metal_has)": "Zn at 1.86 Å (4 O), Zn at 1.91 Å (5 O), In at 2.04 Å (5 O); H at 2.17 Å", "from_the_defect_Å": 2.16, "in_the_perfect_film": "Zn at 1.95 Å (4 O), Zn at 1.98 Å (4 O), Zn at 2.12 Å (5 O), In at 2.25 Å (5 O)", "moved_from_there_Å": 0.76, "initial-state_shift_in_r²SCAN_eV": -0.76, "of_which_the_change_from_the_perfect_film_eV": -0.96, "shift_with_the_hole_eV": {"r²SCAN": -0.7, "LAK": -0.73, "HSE06": -0.74}}, {"line": "Zn 2p of atom 36", "is": "a metal with a share of the trapped electrons", "neighbours": "O at 2.06 and 2.08 Å; H at 1.60 Å; nearest metal Zn at 2.61 Å", "from_the_defect_Å": 1.48, "in_the_perfect_film": "O at 1.98, 1.99, 2.01 and 2.05 Å; nearest metal Zn at 2.78 Å", "moved_from_there_Å": 0.69, "s_electrons_gained_in_r²SCAN": 0.12, "initial-state_shift_in_r²SCAN_eV": 1.25, "of_which_the_change_from_the_perfect_film_eV": 1.01, "shift_with_the_hole_eV": {"r²SCAN": 0.21, "LAK": 0.08, "HSE06": 0.14}}, {"line": "Zn 2p of atom 57", "is": "a metal with a share of the trapped electrons", "neighbours": "O at 2.01, 2.05, 2.06 and 2.29 Å; nearest metal Zn at 2.63 Å", "from_the_defect_Å": 1.67, "in_the_perfect_film": "O at 1.96, 2.03, 2.03, 2.09 and 2.13 Å; nearest metal Zn at 2.74 Å", "moved_from_there_Å": 0.34, "s_electrons_gained_in_r²SCAN": 0.05, "initial-state_shift_in_r²SCAN_eV": 0.71, "of_which_the_change_from_the_perfect_film_eV": 1.13, "shift_with_the_hole_eV": {"r²SCAN": 0.08, "LAK": 0.0, "HSE06": 0.02}}], "other_atoms_within_4_Å": {"columns": "the atom (and its neighbours), its distance from the defect in Å, its initial-state shift in r²SCAN, and the change in that from the perfect film, in eV", "rows": ["Zn 23 (3 O and 1 H, was 5 O) 1.70 0.50 0.14", "In 8 (5 O, was 6 O) 2.12 0.29 0.28", "Zn 32 (4 O) 2.13 0.43 0.81", "O 104 (Zn4) 2.61 0.52 -0.08", "O 141 (Zn4) 2.66 -0.10 0.26", "O 120 (InZn3, was InZn2) 2.68 -0.06 0.55", "O 144 (Zn5) 2.73 0.09 0.15", "O 95 (Zn4) 2.81 -0.08 0.01", "Zn 70 (4 O) 2.83 -0.20 -0.39", "Zn 69 (4 O) 2.84 0.22 0.02", "O 117 (In3Zn) 2.89 -0.11 0.00", "O 151 (InZn3) 2.91 -0.04 0.08", "O 126 (InZn3) 3.08 0.18 0.02", "Zn 59 (4 O) 3.08 -0.32 0.34", "Zn 45 (4 O) 3.16 -0.07 -0.05", "O 89 (In2Zn2) 3.24 0.35 0.24", "O 91 (In2Zn2) 3.28 -0.11 -0.05", "O 142 (In3Zn) 3.31 0.12 -0.02", "In 10 (5 O) 3.45 -0.29 -0.10", "O 116 (In2Zn2) 3.45 0.25 0.02", "Zn 42 (5 O) 3.48 -0.38 -0.24", "Zn 64 (4 O) 3.51 0.03 0.12", "O 101 (Zn4) 3.54 -0.13 -0.16", "O 110 (InZn3) 3.55 0.04 -0.02", "O 118 (InZn3) 3.61 0.27 0.07", "In 7 (4 O) 3.66 0.30 0.09", "O 148 (InZn3) 3.73 0.10 -0.02", "Zn 51 (5 O) 3.86 0.18 0.10"]}, "initial-state_shifts_in_r²SCAN_of_the_cell's_80_O": {"mean_change_from_the_perfect_film_of_the_17_within_4_Å_eV": 0.01, "greatest_eV": {"here": 0.61, "at_the_same_sites_in_the_perfect_film": 0.6}, "number_over_+0.8_eV": {"here": 0, "at_the_same_sites_in_the_perfect_film": 0}}, "rough_addition_to_the_shifts_beside_the_defect_if_it_were_alone,_with_no_background_or_free_carriers,_as_a_point_charge_in_the_film's_calculated_static_permittivity_eV": -0.2, "mean_seconds_for_one_hole_on_16_vCPUs,_with_the_last_two_starting_from_r²SCAN's_orbitals": {"the start in PBEsol": 191, "r²SCAN": 267, "LAK": 435, "HSE06": 1848}, "run_times": ["r²SCAN ground state, with core levels and field gradients, in VASP, 2 runs (153 atoms): 349 to 355 s each on 16 vCPUs (Intel Xeon).", "single points with a core hole in r²SCAN, then LAK, then HSE06, in VASP, 3 runs (153 atoms): 2,124 to 3,512 s each on 16 vCPUs (AMD EPYC, Intel Xeon).", "LAK ground state, with core levels and field gradients, in VASP (153 atoms): 529 s on 16 vCPUs (AMD EPYC).", "HSE06 ground state, with core levels and field gradients, in VASP (153 atoms): 2,698 s on 16 vCPUs (AMD EPYC)."]}